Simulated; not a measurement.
{"material": "amorphous Ca₆₈Ti₂₀Fe₁₂", "nominal_atomic_percent": {"Ca": 68.0, "Fe": 12.0, "Ti": 20.0}, "how_its_cells_were_made": "The learned potential PET-OMat-S 1.0 cooled 6 melts of about 100 atoms (starting temperature 1600 to 1700 K) at 18 to 19 K/ps, with its pressure corrected to DFT's, to 45% of their starting temperature, and then to 300 K in a few ps. VASP, in r²SCAN at one k-point, with collinear spin from a ferromagnetic start, then relaxed each glass's atoms and volume at 0 K. So fast a quench leaves more disorder than a real glass has, and the composition may really crystallise or unmix.", "caution": "Some of these results are doubtful; see the notes after them.", "cell": "Number 6 of 6. One cell's values scatter about the glass's.", "atoms_in_the_cell": {"Ca": 68, "Fe": 12, "Ti": 20}, "structure": {"method": "A learned potential's quench, relaxed in r²SCAN by VASP.", "cubic_cell_side_angstrom": 15.054, "positions_angstrom": {"Ca": [[3.62, 14.04, 7.68], [5.98, 10.77, 10.03], [4.6, 10.49, 13.42], [11.47, 8.16, 14.83], [10.89, 3.39, 1.33], [2.08, 6.57, 6.92], [14.19, 12.08, 5.83], [9.39, 10.67, 1.43], [8.03, 3.97, 7.95], [12.44, 0.77, 4.45], [10.84, 3.99, 11.03], [13.45, 1.48, 14.74], [5.63, 14.58, 11.39], [14.81, 8.53, 13.19], [1.21, 0.26, 5.09], [13.37, 10.37, 2.12], [13.51, 5.01, 13.6], [8.89, 0.77, 9.68], [7.91, 9.71, 4.6], [2.6, 12.4, 11.02], [4.27, 8.02, 4.1], [7.51, 13.51, 3.44], [0.42, 8.42, 4.41], [7.95, 7.05, 10.18], [9.18, 0.79, 5.93], [1.67, 2.89, 7.92], [11.51, 8.15, 11.13], [8.29, 9.44, 13.1], [1.33, 11.5, 14.92], [9.31, 6.54, 2.24], [14.17, 4.88, 5.63], [12.2, 12.03, 13.98], [13.72, 8.81, 7.8], [14.59, 13.89, 2.05], [2.07, 10.5, 7.56], [10.45, 14.57, 1.5], [7.26, 6.25, 5.18], [13.85, 11.37, 10.56], [10.21, 4.07, 4.77], [7.65, 13.0, 7.57], [0.15, 2.67, 2.71], [11.54, 8.23, 4.66], [14.49, 2.5, 10.98], [5.02, 11.54, 1.77], [14.74, 5.87, 9.92], [4.21, 5.29, 9.74], [11.52, 13.45, 8.06], [5.42, 8.17, 7.6], [6.43, 8.11, 1.1], [2.5, 8.48, 10.69], [5.2, 6.71, 13.0], [12.1, 14.96, 11.44], [13.74, 6.2, 2.04], [7.03, 3.43, 11.66], [0.1, 14.51, 8.88], [11.11, 6.12, 7.85], [12.24, 2.29, 7.92], [10.75, 12.18, 4.64], [5.07, 11.47, 5.67], [0.54, 14.43, 12.94], [9.28, 1.3, 13.58], [7.33, 13.24, 14.34], [2.5, 7.73, 0.63], [2.0, 11.54, 3.64], [9.73, 9.79, 8.02], [5.18, 2.0, 8.55], [8.84, 5.69, 13.8], [9.53, 12.25, 11.1]], "Fe": [[4.68, 4.69, 3.95], [2.32, 3.94, 5.02], [2.95, 3.43, 2.66], [5.71, 4.01, 14.4], [3.3, 5.01, 14.4], [2.83, 13.63, 1.61], [7.38, 0.79, 1.05], [7.22, 4.28, 2.92], [3.09, 1.07, 2.72], [5.88, 0.71, 3.51], [2.05, 3.65, 11.04], [3.22, 0.92, 13.54]], "Ti": [[1.91, 0.65, 0.61], [5.81, 1.53, 14.21], [6.57, 3.1, 4.96], [5.43, 2.57, 2.25], [4.96, 5.13, 1.47], [4.5, 4.5, 6.32], [1.4, 4.54, 0.54], [4.86, 15.04, 1.28], [1.73, 5.45, 12.69], [2.2, 5.6, 3.3], [3.96, 2.02, 4.78], [4.08, 14.2, 3.94], [7.6, 3.3, 0.64], [6.01, 0.39, 5.84], [1.45, 2.67, 13.47], [3.6, 2.72, 0.3], [8.13, 1.81, 3.01], [2.71, 1.26, 11.09], [3.69, 13.73, 14.16], [3.94, 3.45, 12.57]]}}, "density": {"method": "The volume that VASP's r²SCAN gave after the learned potential's quench.", "known_error": "Against 31 measured amorphous metals it was 3% high on average, and its root-mean-square error in a change was 9%.", "g_per_cm3": 2.12}, "notes_on_the_results": {"caution": ["Some or all of this alloy's cells have partly unmixed, into domains about as wide as a cell. So the values can depend on the cell's size, and needn't be a uniform glass's."]}}